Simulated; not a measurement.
{"formula": "V2Pd5Pt4", "space_group": "P2/m", "property": "plasma frequency and Fermi velocity", "method": {"name": "r²SCAN", "program": "The DFT code and BoltzTraP2 26.3.1", "known_error": "In our tests on 28 metals, its plasma frequencies missed the measured ones by 13% in the median and were mostly too high, most of all in the magnets Fe and FeSn, at 1.7 and 2.6 times the measured."}, "notes": ["BoltzTraP2 interpolated the bands from 11246 irreducible k-points. The sums over the Fermi surface are at 300 K, without spin–orbit coupling. The plasma frequency is Drude's, unscreened. All electrons are taken to have one mean free path λ, which isn't calculated. Correlations that make electrons heavier are left out.", "These are the figures of the magnetic order that is given, and can change much with that order."], "caution": "Some of these results are doubtful; see the notes after them.", "values": {"plasma_frequency_eV": 3.19, "rms_fermi_velocity_1e5_m_per_s": 2.58, "resistivity_times_mean_free_path_1e-16_ohm_m2": 14.5, "lowest_plasma_frequency_eV": 2.21, "highest_plasma_frequency_eV": 4.29, "resistivity_times_mean_free_path_along_best_axis_1e-16_ohm_m2": 9.37, "resistivity_times_mean_free_path_along_worst_axis_1e-16_ohm_m2": 23.6}, "structure": {"cell": {"a": 6.864, "b": 2.718, "c": 8.887, "beta": 93.79}, "sites": [["V", "2m", 0.4276, 0, 0.3578], ["Pd", "1a", 0, 0, 0], ["Pd", "2m", 0.0558, 0, 0.3088], ["Pd", "2m", 0.3243, 0, 0.8412], ["Pt", "2n", 0.2505, 0.5, 0.5628], ["Pt", "2n", 0.3192, 0.5, 0.1204]], "relaxed_in": "r²SCAN", "starting_structure": "a calculated one from the Alexandria database"}, "ground_state": {"method": "r²SCAN", "program": "dft", "energy_above_hull_meV_per_atom": 79, "magnetic_order": "antiferromagnetic"}, "notes_on_the_results": {"notes": ["The plasma frequency is 4.29 eV along b, 2.68 at 3° from [101] and 2.21 at 12° from [10−1], with a root mean square of 3.19. On their own k-mesh, these sums have 0.88 states per eV and atom at the Fermi level.", "The resistivity times λ is 9.37 × 10⁻¹⁶ Ω m² along b, 17.3 at 5° from [101] and 23.6 at 20° from [10−1], with a harmonic mean of 14.5.", "These figures aren't quite converged: between the two densest k-meshes that were used, the lowest, the middle and the highest plasma frequency differ by 0.03, 0.06 and 0.20 eV, and their root mean square by 4%.", "The remaining notes are on the crystal's structure and ground state.", "Only some starts reach its moments, and DFT often gives such a metal moments that the real one lacks, so this one's may not be real."]}, "run_times": {"this_property": ["r²SCAN single point with band energies, 82 runs (22 atoms, 320 k-points, spin-polarised): from 64 s (bands at 72 k-points) to 11 min (bands at 250 k-points) on 16 vCPUs, summing to 3.5 h.", "BoltzTraP2, band interpolation and Boltzmann transport, 4 runs (22 atoms): from 5 s (26 bands, 72 irreducible k-points) to 20 s (28 bands, 1,411 irreducible k-points) on 4 vCPUs (AMD EPYC), summing to 38 s.", "BoltzTraP2, band interpolation and Boltzmann transport, 2 runs (22 atoms, 28 bands): 64 s (4,016 irreducible k-points) and 6.5 min (11,246 irreducible k-points) on 32 vCPUs (AMD EPYC).", "Together these used 60 vCPU-hours."]}}